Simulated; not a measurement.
{"formula": "NiFe2O4", "space_group": "Imma", "property": "the elastic constants, and the bulk, shear and Young's moduli", "method": {"name": "small strains, starting from the crystal as relaxed in PBE", "program": "our DFT code", "run_in": "PBE", "as_run": ["Our DFT code strained the relaxed crystal, in PBE."], "by_quantity": ["elastic constant C₁₁, elastic constant C₁₂, elastic constant C₁₃, elastic constant C₃₃, elastic constant C₄₄, elastic constant C₆₆: PBE; in the model cell's axes, which needn't be the real crystal's"], "in_general": "The cell is strained slightly along each independent direction, its atoms are relaxed, and the elastic constants are read from the stresses, in the ground state's own method and magnetic order. The moduli are Hill's means for a dense polycrystal at 0 K. They say how a perfect crystal gives at first, and nothing of when it yields or breaks. Our DFT code, VASP or ABINIT gives the forces and stresses, and our own scripts fit the constants to them. Outside our DFT code they also relax the atoms, and they correct VASP's stress for its cutoff.", "caveats": ["The ground state's runs didn't search the filling of the open d or f shell, so a state of lower energy, perhaps with a gap, may have been missed.", "The real crystal is a cubic inverse spinel, with Ni and Fe mixed on the octahedral sites. This is an ordered model of it, in Imma, whose a and b axes lie at 45° to the cube's."]}, "notes": ["Our DFT code strained the relaxed crystal, in PBE."], "values": {"bulk_modulus_in_GPa": 173, "shear_modulus_in_GPa": 61, "Young's_modulus_in_GPa": 163}, "structure": {"cell": {"a": 5.892, "b": 5.929, "c": 8.287}, "sites": [["Ni", "4a", 0, 0, 0], ["Fe", "4c", 0.25, 0.25, 0.25], ["Fe", "4e", 0, 0.25, 0.6237], ["O", "8h", 0, 0.0112, 0.2482], ["O", "8i", 0.2402, 0.25, 0.0074]], "relaxed_in": "PBE", "starting_structure": "a calculated one from the Materials Project"}, "notes_on_the_results": {"notes": ["Elastic constants in GPa (atoms relaxed under strains of about 2%, x along a and y in the plane of a and b): C₁₁ = 259, C₁₂ = 117, C₁₃ = 131, C₂₂ = 270, C₂₃ = 147, C₃₃ = 242, C₄₄ = 65.2, C₅₅ = 65.2, C₆₆ = 51.2.", "A polycrystal, by Hill's mean: bulk modulus 173 GPa, shear modulus 60.7 GPa, Young's modulus 163 GPa, Poisson's ratio 0.34."]}, "run_times": {"this_calculation": ["Our DFT code, PBE relaxation in a fixed cell for the elastic constants, 7 runs (14 atoms, 12×12×12 k-mesh, spin-polarised): from 2.1 min (3 steps) to 12 min (5 steps) on 16 vCPUs, summing to 43 min."]}}